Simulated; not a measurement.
{"formula": "V4NiGeC2", "space_group": "P-6m2", "property": "plasma frequency and Fermi velocity", "method": {"name": "r²SCAN", "program": "The DFT code and BoltzTraP2 26.3.1", "known_error": "In our tests on 28 metals, its plasma frequencies missed the measured ones by 13% in the median and were mostly too high, most of all in the magnets Fe and FeSn, at 1.7 and 2.6 times the measured."}, "notes": ["BoltzTraP2 interpolated the bands from 208 irreducible k-points. The sums over the Fermi surface are at 300 K, without spin–orbit coupling. The plasma frequency is Drude's, unscreened. All electrons are taken to have one mean free path λ, which isn't calculated. Correlations that make electrons heavier are left out."], "values": {"plasma_frequency_eV": 3.27, "rms_fermi_velocity_1e5_m_per_s": 3.1, "resistivity_times_mean_free_path_1e-16_ohm_m2": 14.9, "lowest_plasma_frequency_eV": 1.87, "highest_plasma_frequency_eV": 3.79, "resistivity_times_mean_free_path_along_best_axis_1e-16_ohm_m2": 11.3, "resistivity_times_mean_free_path_along_worst_axis_1e-16_ohm_m2": 41.1}, "structure": {"cell": {"a": 2.917, "c": 12.214}, "sites": [["V", "2g", 0, 0, 0.3362], ["V", "2h", "1/3", "2/3", 0.1557], ["Ni", "1a", 0, 0, 0], ["Ge", "1d", "1/3", "2/3", 0.5], ["C", "2i", "2/3", "1/3", 0.2447]], "relaxed_in": "r²SCAN", "starting_structure": "a calculated one from the Open Quantum Materials Database"}, "ground_state": {"method": "r²SCAN", "program": "dft", "energy_above_hull_meV_per_atom": 108, "magnetic_order": "none"}, "notes_on_the_results": {"notes": ["The plasma frequency is 3.79 eV in the ab plane and 1.87 along c, with a root mean square of 3.27. On their own k-mesh, these sums have 0.48 states per eV and atom at the Fermi level.", "The resistivity times λ is 11.3 × 10⁻¹⁶ Ω m² in the ab plane and 41.1 along c, with a harmonic mean of 14.9."]}, "run_times": {"this_property": ["r²SCAN single point with band energies, 2 runs (8 atoms, 784 k-points): 27 s (bands at 90 k-points) and 30 s (bands at 208 k-points) on 4 vCPUs.", "r²SCAN single point with band energies (8 atoms, 784 k-points, bands at 320 k-points): 13 s on 16 vCPUs (AMD EPYC).", "BoltzTraP2, band interpolation and Boltzmann transport, 2 runs (8 atoms, 8 bands): 5 s (90 irreducible k-points) and 6 s (208 irreducible k-points) on 4 vCPUs (AMD EPYC).", "Together these used 8.0 vCPU-minutes."]}}